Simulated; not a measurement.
{"property": "migration barrier of a dopant or an impurity", "host": "Y3Al5O12", "host_structure": "garnet", "guest": "Ga", "defect": "interstitial Ga", "charge": 1, "unpaired_electrons": 0, "choice_of_charge": "A rough first look in r²SCAN tried the charges +3 and +1. This one was taken as the lowest of those over part of the gap. It needn't be the stable one at a given Fermi level.", "definition": "The highest point of the lowest path that was found on which the guest can travel without end in at least one direction, counted from the defect's lowest form (a form is a relaxed local minimum), at a fixed charge and spin. As for diffusion in equilibrium, the path needn't pass through that form, though a guest that starts there has to get out of it first. The guest may take a host atom's site while that atom stays beside it (within 3.3 Å for the lowest form, unless the path has a lower one, and about 4.7 Å on the way, or 0.3 Å more in the larger cell). It leaves out the energy to form the defect, and any trapping at others.", "method": "Plane-wave PAW DFT in our DFT code, on the host's r²SCAN lattice, with the supercell fixed and all atoms free. Forms were relaxed from many starts and joined by climbing-image elastic bands, in r²SCAN at 420 eV, in 80 sites with one mean-value k-point. The search then went on from its low forms and hops in 320 sites with the Γ point. In all it took 94 relaxations and 59 bands in r²SCAN. r²SCAN's barrier is from single points on the deciding structures, at 520 eV with one mean-value k-point. HSE06's adds to each of those the change from r²SCAN to HSE06 in the 80-site cell, where both relaxed the forms and the bands. HSE06 had no search of its own. The barrier has no spin polarisation. Single points at 420 eV, with the searches' k-points, then tested the lowest form and the highest saddle against r²SCAN's triplet and, if that lay under 2.5 eV above, against a start with opposite spins. Warnings about magnetism can come from those. A charged cell has a uniform background, and no correction, which would nearly cancel in a barrier. There is no zero-point, thermal, spin–orbit or added dispersion term.", "known_errors": "Against measured barriers of interstitials, r²SCAN missed 13 in covalent semiconductors, mostly silicon, by 0.11 eV on average (at worst 0.75 too low); 5 of H, Li and He in TiO₂, SnO₂ and In₂O₃ by 0.42 eV on average (at worst 1.15 too low); and 10 loosely measured ones, most in nitrides, by 0.43 eV on average (at worst 1.15 too low). HSE06 did about as well. None was of a halogen or in HfO₂, ZrO₂ or Al₂O₃, and a measured barrier can include trapping or be along a harder direction. The search can miss a lower form or path. A second one, with other random starts and twice the effort, moved 3 of 97 barriers by over 0.1 eV. VASP, on the same structures, came within 0.02 eV of 18 r²SCAN barriers of closed-shell defects in hosts with a gap, on average, and 0.11 at worst.", "migration_barrier_eV": {"r2SCAN": 0.51, "HSE06": 0.5}, "r2SCAN_barrier_is_for_travel": "in all three dimensions", "directions": {"about": "These are r²SCAN's as relaxed, and those by extent count from form A. Directions and planes are in the conventional cell, and stand for their equivalents, which together may span more dimensions than one path does. All but the lowest had a lighter search, and so are upper bounds.", "r2SCAN_barriers_by_extent_of_travel_eV": {"in all three dimensions": 0.51}}, "path": {"about": "Structures and energies here are r²SCAN's as relaxed, before the final single points, and energies count from form A. A letter stands for all of a form's copies by symmetry, and a hop may be taken either way. Up to five of the lowest forms are listed, with those on the path. Other atoms than those named may lie well off their sites.", "forms": {"A": {"r2SCAN_energy_eV": 0.0, "is": "Ga between the sites, with a displaced Al atom 2.6 Å from it. Nearest to the guest are 3 O at 1.83 to 2.07 Å."}, "B": {"r2SCAN_energy_eV": 0.1, "is": "Ga between the sites. Nearest to the guest are 2 O at 1.94 to 1.95 Å and 1 O at 2.24 Å."}, "C": {"r2SCAN_energy_eV": 0.22, "is": "Ga between the sites. Nearest to the guest are 3 O at 1.90 to 2.10 Å."}, "D": {"r2SCAN_energy_eV": 0.5, "is": "Ga between the sites, with a displaced Al atom 2.4 Å from it. Nearest to the guest are 3 O at 1.86 to 2.11 Å."}, "E": {"r2SCAN_energy_eV": 0.6, "is": "Ga between the sites. Nearest to the guest are 3 O at 1.81 to 2.05 Å and 1 Al at 2.25 Å."}}, "hops": [{"hop": 1, "between": ["C", "A"], "largest_moves": "Ga by 1.3 Å, O by 1.1 Å and Al by 1.0 Å", "r2SCAN_energies_along_it_eV": [0.22, 0.37, 0.44, 0.51, 0.38, 0.18, 0.05, 0.0], "is_the_highest": true}, {"hop": 2, "between": ["C", "A"], "largest_moves": "Al by 1.3 Å and Ga by 1.1 Å", "r2SCAN_energies_along_it_eV": [0.22, 0.48, 0.23, 0.24, 0.18, 0.0]}, {"hop": 3, "between": ["C", "B"], "largest_moves": "Ga by 1.2 Å", "r2SCAN_energies_along_it_eV": [0.22, 0.23, 0.17, 0.11, 0.1]}, {"hop": 4, "between": ["B", "C"], "largest_moves": "Ga by 0.8 Å", "r2SCAN_energies_along_it_eV": [0.1, 0.14, 0.2, 0.23, 0.22]}], "a_sequence_of_hops_that_repeats": [1, 2, 1, 3, 4, 2], "at_the_highest_saddle": "Nearest to the guest are 2 O at 1.85 to 1.92 Å."}, "r2SCAN_as_relaxed_by_sites_in_the_supercell_eV": {"80": 0.66, "320": 0.51, "80, for the larger cell's form and saddle": 0.66}, "structures": {"about": "The cells are the host's r²SCAN ones. The atoms are those within 4.5 Å of the guest, in Å from it, as r²SCAN relaxed them. The saddle needn't lie beside the lowest form.", "space_group": "Ia-3d (230)", "conventional_cell_ang": [[12.009, 0.0, 0.0], [0.0, 12.009, 0.0], [0.0, 0.0, 12.009]], "supercell_ang": [[12.009, 12.009, 0.0], [12.009, -12.009, 0.0], [-12.009, 0.0, -12.009]], "lowest_form": ["Ga 0.00 0.00 0.00", "O -0.27 1.79 -0.29", "O -0.46 -0.57 1.89", "O 1.81 -0.65 0.76", "Al -1.00 -1.08 -1.96", "O -2.28 -0.44 -0.78", "Al 1.22 0.01 2.33", "O 0.05 0.18 -2.75", "Y 0.47 -2.60 0.91", "O 0.11 -2.42 -1.55", "Al 0.44 2.01 -2.07", "O 2.21 1.30 -1.59", "Y 1.92 -1.09 -2.08", "Al -2.70 -1.08 0.99", "O 1.21 1.73 2.31", "Y -2.59 2.02 -0.51", "O -1.92 -2.78 0.63", "O -3.10 0.71 1.39", "Y 0.47 3.41 1.01", "O -1.35 2.61 -2.43", "Al 3.56 -1.11 0.99", "Al 3.45 1.91 -0.46", "O -1.95 3.18 1.41", "Al -2.51 1.94 2.53", "O 0.85 3.76 -1.43", "O -1.29 1.40 3.69", "O -2.16 -1.66 -3.19", "O 2.96 -0.48 2.94", "O 3.80 -1.64 -0.79", "O 4.09 0.74 0.72", "O 0.89 -2.32 3.45", "O 2.91 -2.88 1.37", "O 2.89 3.18 0.63", "O -2.90 -1.64 2.79", "Y -1.07 -1.11 4.07", "O 0.88 0.11 4.35"], "highest_saddle": ["Ga 0.00 0.00 0.00", "O 1.39 -1.02 -0.65", "O -0.85 1.39 -1.02", "Al -1.32 0.11 1.98", "O -0.66 -1.78 1.52", "Al -0.06 0.94 -2.47", "O 0.59 0.52 2.56", "O -0.99 -0.51 -2.68", "Y 1.83 -1.37 1.90", "Al 1.73 1.66 1.79", "O 1.13 2.74 0.50", "O 1.54 1.47 -2.14", "Y -2.80 0.17 -1.29", "Al -1.29 -2.88 0.27", "O 2.93 0.54 1.16", "O -3.02 -0.19 1.16", "O -1.81 1.94 2.06", "O -2.47 -2.19 -0.87", "Y 3.20 0.18 -1.28", "Al 1.72 -2.82 -1.25", "O -0.07 -3.43 -0.89", "Y -1.33 3.28 0.19", "Al 1.77 3.23 -1.31", "O 2.33 -3.18 0.56", "O -1.66 -0.47 3.64", "O 1.12 -2.44 -3.05", "Y -1.28 -2.84 -2.77", "O -2.64 2.80 -1.70", "O -0.05 3.88 -1.67", "O -0.69 1.99 -3.76", "O 3.50 -2.21 -1.63", "O 3.52 2.59 -0.90"]}, "warnings_in_any_run_including_those_set_aside": {"cutoff_below_recommended": "The cutoff of 420 eV is below the recommended 500 eV.", "changed_orbitals": "An atom's p, d or f electrons moved to other orbitals or atoms between two SCF runs.", "neb_end_point": "The last end point is at least 0.031 eV higher than another geometry on the same side of the energy maximum, so the barrier from this end point is underestimated.", "lost_moment": "An atom or the cell lost its initial magnetic moment."}, "run_times": ["a first look at one charge, with several r²SCAN relaxations side by side, in our DFT code (81 atoms): 124 s on 16 vCPUs (AMD EPYC).", "a stretch of the search, which is many r²SCAN relaxations and elastic bands, in our DFT code, 2 runs (81 to 321 atoms): 3,270 to 4,854 s each on 16 vCPUs (AMD EPYC).", "r²SCAN single point, in our DFT code, 2 runs (81 atoms): 12 to 13 s each on 16 vCPUs (AMD EPYC).", "r²SCAN single point, at the higher cutoff and on the finer mesh, in our DFT code, 4 runs (321 atoms): 73 to 104 s each on 16 vCPUs (AMD EPYC).", "relaxations in r²SCAN and then in HSE06, in our DFT code, 2 runs (81 atoms): 62 to 79 s each on 16 vCPUs (AMD EPYC).", "elastic bands in r²SCAN and then in HSE06, with their ends' relaxations, in our DFT code, 2 runs (81 atoms): 286 to 449 s each on 16 vCPUs (AMD EPYC).", "HSE06 single point, in our DFT code (81 atoms): 28 s on 16 vCPUs (AMD EPYC).", "r²SCAN single points that test a closed shell against spin-polarised states, in our DFT code (321 atoms): 335 s on 16 vCPUs (AMD EPYC).", "r²SCAN and HSE06 single points that test a closed shell against spin-polarised states, in our DFT code, 2 runs (81 atoms): 211 to 274 s each on 16 vCPUs (AMD EPYC)."]}